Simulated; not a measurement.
{"formula": "Ag3Sn4Te8", "space_group": "C2/m", "property": "orbital make-up of the electronic states", "method": {"name": "r²SCAN+rVV10, with Löwdin's projections of the states", "program": "our DFT code", "known_error": "In our tests on 61 crystals, our DFT code and VASP agreed within 0.05 eV on a centre and 1 point on a share nine times in ten, but another choice of orbitals often changes a share by 10 to 60% of itself, and typically moves a centre by 0.1 eV, or by 0.3 for an early metal's d and 0.7 for a metal's p."}, "notes": ["Our DFT code projects the states on free atoms' orbitals, made orthogonal by Löwdin's method, and our own script averages over energy, so counts and shares are approximate.", "A shell's centre is the mean energy of the middle 80% of its filled states, over all its element's atoms, and its marks are the means around their 10% and 90% points. Its count includes its share of the bonds, so a formally empty shell has one too.", "Energies are from the Fermi level, and states are counted down to −12 eV, or −17 for Sn 5s, Sn 5p, Te 5s and Te 5p. A shell may have gaps between its marks, so its centre is a mean and needn't be a level. Weight in a distant band can pull a mark far out, and the centre too.", "Densities of states are of both spins, and are converged to about 5%, except beside narrow peaks and in dips. Those at the Fermi level are averaged over about 0.1 eV, so beside a steep edge they take in its tail.", "The rest of the states lies in shells that aren't named, such as most elements' outer s, or in no orbital, as between the atoms. Most metals' empty p shells aren't projected on, so their neighbours' counts and shares take in part of that weight.", "These states are calculated without spin–orbit coupling, which would split Sn 5p and Te 5p."], "structure": {"cell": {"a": 11.947, "b": 12.023, "c": 8.444, "beta": 134.71}, "sites": [["Ag", "2a", 0, 0, 0], ["Ag", "4e", 0.25, 0.25, 0], ["Sn", "2b", 0, 0.5, 0], ["Sn", "2d", 0, 0.5, 0.5], ["Sn", "4f", 0.25, 0.25, 0.5], ["Te", "4g", 0, 0.2461, 0], ["Te", "4h", 0, 0.2488, 0.5], ["Te", "4i", 0.2401, 0, 0.4906], ["Te", "4i", 0.2492, 0, 0.0062]], "relaxed_in": "r²SCAN+rVV10", "starting_structure": "a calculated one from the Alexandria database"}, "values": {"filled_shells": {"Ag 4d": {"electrons_per_atom": 9.8, "centre_eV": -4.29, "lower_mark_eV": -5.0, "upper_mark_eV": -3.1}, "Sn 5s": {"electrons_per_atom": 1.6, "centre_eV": -6.94, "lower_mark_eV": -11.2, "upper_mark_eV": -1.7}, "Sn 5p": {"electrons_per_atom": 2.2, "centre_eV": null, "lower_mark_eV": null, "upper_mark_eV": -1.3}, "Te 5s": {"electrons_per_atom": 1.8, "centre_eV": -11.27, "lower_mark_eV": -12.3, "upper_mark_eV": -6.8}, "Te 5p": {"electrons_per_atom": 4.4, "centre_eV": -2.77, "lower_mark_eV": -5.8, "upper_mark_eV": -0.7}}, "states_at_the_fermi_level_per_eV_per_atom": 0.39, "mean_states_per_eV_per_atom_in_ranges_from_the_fermi_level": {"−1.5 to 0 eV": 0.57, "−0.3 to 0 eV": 0.44, "0 to 0.3 eV": 0.4, "0 to 1.5 eV": 0.25}, "shares_at_the_fermi_level_percent": {"Te 5p": 64, "Sn 5s": 12, "Sn 5p": 9, "Ag 4d": 8, "Te 5s": 2, "the rest": 5}, "states_at_the_fermi_level_per_eV_per_atom_of_its_element": {"Ag 4d": 0.16, "Sn 5s": 0.17, "Sn 5p": 0.13, "Te 5s": 0.014, "Te 5p": 0.47}}, "ground_state": {"method": "r²SCAN+rVV10", "program": "our DFT code", "energy_above_hull_meV_per_atom": 44, "magnetic_order": "none"}, "notes_on_the_results": {"notes": ["Part of Sn 5p lies far down, among the s bands, which pull its lower mark down to −11.6 eV, and can pull its centre too, which comes out at −4.47 eV, so neither is given as a value.", "Within 1.5 eV of the Fermi level the density of states, per eV and atom and averaged over about 0.1 eV, is highest (0.77) at −1.35 eV. Within 1.5 eV of the Fermi level it is lowest (0.011) at +1.05 eV."]}, "run_times": {"this_property": ["Our DFT code, r²SCAN+rVV10 single point with density of states (15 atoms, 150 k-points, 1,100-point k-mesh for the density of states): 3.2 min on 16 vCPUs (Intel Xeon)."]}}